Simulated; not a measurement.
{"formula": "Y3CoIn", "space_group": "P-1", "property": "relaxed structure and formation energy", "method": {"name": "r²SCAN", "program": "dft", "known_error": "On magnetic metals in our tests, it missed measured formation enthalpies by 0.08 eV per atom and volumes by 2% on average. Its competing phases and elements may have used any of our builds. Put on one zero, their energies agreed within 0.13 meV per atom in nine of ten, but about one magnetic run in fifty ended in another state."}, "notes": ["A learned potential took the relaxation's first steps, and DFT finished it. No distortion of lower symmetry was looked for, except any that an order of spins or orbitals brings, so the crystal may be unstable against one.", "The hull is built from a list of measured and predicted phases of these elements, in the same method. Most of those were relaxed by a learned potential and then loosely by DFT, which in a few left the potential's cell as it was.", "In our tests the cohesive energies of 22 transition metals missed by 0.4 eV per atom on average, and a compound carries its elements' errors in proportion.", "The states at the Fermi level are averaged over about 0.1 eV.", "A label such as Y1 counts that element's sites, in the structure's order.", "The formation energy is relative to hcp Y (ferromagnetic in r²SCAN, unlike the real metal; the moments lower that metal by about 40 meV per Y atom), ferromagnetic fcc Co (lower in r²SCAN than its usual form) and tetragonal In.", "Our list of phases has no other structure of this formula, so none was compared.", "r²SCAN puts the magnetic metals Cr, Fe and Co too low in energy beside many of their compounds, so one that has been made can seem unstable, most of all where that element is among its competing phases. In our tests, the formation energies of CoSb, Co₂P, Zr₂Co, HfCo₂, FeGe, FeSi and Cr₃Si lay about 0.1 to 0.2 eV per atom above measured ones, but those of Pt's alloys with Cr or Fe (CrPt₃, FePt, FePt₃ and Fe₃Pt) lay about as far below.", "r²SCAN can give a metal moments that are too large, or that the real one lacks, and can choose the wrong order."], "caution": "Some of these results are doubtful; see the notes after them.", "structure": {"cell": {"a": 5.467, "b": 6.409, "c": 8.585, "alpha": 71.66, "beta": 78.92, "gamma": 66.35}, "sites": [["Y", "2i", 0.0232, 0.1709, 0.118], ["Y", "2i", 0.3643, 0.4785, 0.2197], ["Y", "2i", 0.3684, 0.17, 0.6773], ["Co", "2i", 0.4509, 0.8543, 0.9793], ["In", "2i", 0.1115, 0.7412, 0.5276]], "relaxed_in": "r²SCAN", "before_relaxation": {"source": "a calculated one from the Alexandria database", "space_group": "P-1", "cell": {"a": 5.491, "b": 6.39, "c": 8.56, "alpha": 71.36, "beta": 78.36, "gamma": 65.67}, "sites": [["Y", "2i", 0.0279, 0.1725, 0.112], ["Y", "2i", 0.3665, 0.4789, 0.2207], ["Y", "2i", 0.3731, 0.1631, 0.6845], ["Co", "2i", 0.4506, 0.8423, 0.981], ["In", "2i", 0.1051, 0.738, 0.5291]]}}, "values": {"formation_energy_eV_per_atom": -0.27, "energy_above_hull_meV_per_atom": 99, "cohesive_energy_eV_per_atom": 4.17, "band_gap_eV": 0.0, "states_at_fermi_level_per_eV_per_atom": 0.61, "unenhanced_sommerfeld_coefficient_mJ_per_K2_per_mol_of_atoms": 1.43, "density_g_per_cm3": 5.61, "volume_Å3_per_atom": 26.08, "magnetic_order": "antiferromagnetic", "kind_of_order_is_decided_in_this_method": true, "net_moment_μB_per_formula_unit": 0.0, "dimensions_of_bonding": 3, "is_polar": false, "nearest_neighbours_Å": {"Co–Co": 2.28, "Y–Co": 2.73, "In–In": 2.95}, "neighbours": {"Y1": "3 Co (1 at 2.77, 1 at 2.79 and 1 at 2.95 Å), 2 In at 3.16 and 3.70 Å and 6 Y at 3.44 to 3.59 Å", "Y2": "2 Co at 2.77 and 2.90 Å (97° apart), 3 In (1 at 3.36, 1 at 3.48 and 1 at 3.51 Å) and 8 Y at 3.44 to 3.81 Å", "Y3": "2 Co at 2.73 and 3.22 Å, 3 In (2 at 3.20 and 1 at 3.26 Å) and 4 Y at 3.51 to 3.67 Å", "Co": "1 Co at 2.28 Å and 7 Y at 2.73 to 3.22 Å", "In": "1 In at 2.95 Å and 8 Y at 3.16 to 3.70 Å"}, "lowest_mixture_of_other_formulas": [{"formula": "Y8CoIn3", "space_group": "P6_3mc", "share_of_atoms": 0.8, "formation_energy_eV_per_atom": -0.428, "structure_is_from": "the Materials Project"}, {"formula": "Y3Co8", "space_group": "Im-3m", "share_of_atoms": 0.147, "formation_energy_eV_per_atom": -0.14, "structure_is_by_analogy": true}, {"formula": "YCo", "space_group": "R-3m", "share_of_atoms": 0.053, "formation_energy_eV_per_atom": -0.116, "structure_is_from": "the Materials Project"}], "energy_above_that_mixture_meV_per_atom": 99}, "notes_on_the_results": {"notes": ["Against the structure on which the magnetic orders were first compared, the lowest one's relaxation strains the crystal by up to 1.0% and shifts atoms by up to 0.08 Å."]}, "run_times": {"relaxation_and_ground_state": ["The learned potential PET-OMat, first guess at the structure, which DFT may not use (10 atoms): 6 s on 4 vCPUs (Intel Xeon).", "r²SCAN single point (10 atoms, 48 k-points, spin-polarised): 41 s on 4 vCPUs (AMD EPYC).", "r²SCAN single point, 22 runs: from 9 s (10 atoms, 168 k-points, light settings) to 2.6 min (20 atoms, 192 k-points, spin-polarised) on 16 vCPUs, summing to 19 min.", "r²SCAN relaxation, 3 runs (spin-polarised): from 80 s to 2.0 min (both of those: 20 atoms, 90 k-points, 6 steps) on 16 vCPUs (AMD EPYC), summing to 4.8 min.", "r²SCAN single point with band energies (20 atoms, 192 k-points, bands at 244 k-points, spin-polarised): 2.3 min on 16 vCPUs (AMD EPYC).", "Together these used 7.0 vCPU-hours."]}}